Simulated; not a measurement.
{"formula": "Ta4Nb3Zn", "space_group": "P4/mmm", "property": "plasma frequency and Fermi velocity", "method": {"name": "r²SCAN", "program": "The DFT code and BoltzTraP2 26.3.1", "known_error": "In our tests on 28 metals, its plasma frequencies missed the measured ones by 13% in the median and were mostly too high, most of all in the magnets Fe and FeSn, at 1.7 and 2.6 times the measured."}, "notes": ["BoltzTraP2 interpolated the bands from 360 irreducible k-points. The sums over the Fermi surface are at 300 K, without spin–orbit coupling. The plasma frequency is Drude's, unscreened. All electrons are taken to have one mean free path λ, which isn't calculated. Correlations that make electrons heavier are left out."], "values": {"plasma_frequency_eV": 5.66, "rms_fermi_velocity_1e5_m_per_s": 4.36, "resistivity_times_mean_free_path_1e-16_ohm_m2": 7.13, "lowest_plasma_frequency_eV": 3.48, "highest_plasma_frequency_eV": 6.48, "resistivity_times_mean_free_path_along_best_axis_1e-16_ohm_m2": 5.56, "resistivity_times_mean_free_path_along_worst_axis_1e-16_ohm_m2": 16.4}, "structure": {"cell": {"a": 3.333, "c": 12.594}, "sites": [["Ta", "2g", 0, 0, 0.1311], ["Ta", "2g", 0, 0, 0.3835], ["Nb", "1c", 0.5, 0.5, 0], ["Nb", "2h", 0.5, 0.5, 0.2591], ["Zn", "1d", 0.5, 0.5, 0.5]], "relaxed_in": "r²SCAN", "starting_structure": "a calculated one from the Alexandria database"}, "ground_state": {"method": "r²SCAN", "program": "dft", "energy_above_hull_meV_per_atom": 54, "magnetic_order": "none"}, "notes_on_the_results": {"notes": ["The plasma frequency is 6.48 eV in the ab plane and 3.48 along c, with a root mean square of 5.66. On their own k-mesh, these sums have 1.13 states per eV and atom at the Fermi level.", "The resistivity times λ is 5.56 × 10⁻¹⁶ Ω m² in the ab plane and 16.4 along c, with a harmonic mean of 7.13."]}, "run_times": {"this_property": ["r²SCAN single point with band energies, 2 runs (8 atoms, 324 k-points): 14 s (bands at 70 k-points) and 17 s (bands at 156 k-points) on 4 vCPUs (AMD EPYC).", "r²SCAN single point with band energies, 3 runs (8 atoms, 324 k-points): from 9 s (bands at 360 k-points) to 10 s (bands at 320 k-points) on 16 vCPUs (AMD EPYC), summing to 28 s.", "BoltzTraP2, band interpolation and Boltzmann transport, 3 runs (8 atoms, 9 bands): from 5 s (70 irreducible k-points) to 6 s (360 irreducible k-points) on 4 vCPUs (Intel Xeon), summing to 16 s.", "Together these used 11 vCPU-minutes."]}}